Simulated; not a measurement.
{"formula": "Rb4BaSi3O9", "space_group": "Ama2", "property": "electric field gradients and quadrupole couplings", "method": {"name": "r²SCAN", "program": "dft", "known_error": "In our tests on 74 crystals, 83 quadrupole couplings of various elements lay typically 10% from the measured ones, and within 25% four times in five, though small ones can be far off."}, "notes": ["The gradients are for atoms at rest. Vzz is the tensor's principal value of largest size. A coupling is the size of eQVzz/h, for the isotope's tabulated quadrupole moment Q (Stone, IAEA, INDC(NDS)-0833, 2021). A site's number counts its element's sites in the structure's order.", "The remaining notes are on the crystal's structure and ground state.", "The gap in r²SCAN is typically 20 to 30% too narrow, by our tests."], "caution": "Some of these results are doubtful; see the notes after them.", "structure": {"cell": {"a": 11.393, "b": 8.211, "c": 12.371}, "sites": [["Rb", "4a", 0, 0, 0], ["Rb", "4a", 0, 0, 0.459], ["Rb", "4b", 0.25, 0.0535, 0.6622], ["Rb", "4b", 0.25, 0.2293, 0.9504], ["Ba", "4b", 0.25, 0.4986, 0.7125], ["Si", "4b", 0.25, 0.272, 0.4111], ["Si", "8c", 0.0325, 0.307, 0.2381], ["O", "4a", 0, 0, 0.709], ["O", "4b", 0.25, 0.0783, 0.4295], ["O", "4b", 0.25, 0.3828, 0.5175], ["O", "8c", 0.0829, 0.2829, 0.7821], ["O", "8c", 0.0966, 0.232, 0.1339], ["O", "8c", 0.1331, 0.3215, 0.3369]], "relaxed_in": "r²SCAN", "starting_structure": "a guess, made by putting other elements into another crystal's structure, and relaxing or resizing it with learned potentials"}, "values": {"sites": {"Rb1": {"Vzz_1e21_V_per_m2": 2.39, "asymmetry": 0.65, "Vzz_axis": "at 41° to its shortest bond (to O)", "isotope": "87Rb", "quadrupole_coupling_size_MHz": 7.71, "highest_NQR_line_MHz": 4.11}, "Rb2": {"Vzz_1e21_V_per_m2": 3.76, "asymmetry": 0.06, "Vzz_axis": "at 85° to its shortest bond (to O)", "isotope": "87Rb", "quadrupole_coupling_size_MHz": 12.1, "highest_NQR_line_MHz": 6.07}, "Rb3": {"Vzz_1e21_V_per_m2": 1.77, "asymmetry": 0.95, "Vzz_axis": "at 70° to its shortest bond (to O)", "isotope": "87Rb", "quadrupole_coupling_size_MHz": 5.72, "highest_NQR_line_MHz": 3.26}, "Rb4": {"Vzz_1e21_V_per_m2": -5.06, "asymmetry": 0.1, "Vzz_axis": "at 43° to its shortest bond (to O)", "isotope": "87Rb", "quadrupole_coupling_size_MHz": 16.3, "highest_NQR_line_MHz": 8.18}, "Ba": {"Vzz_1e21_V_per_m2": -6.53, "asymmetry": 0.28, "isotope": "137Ba", "quadrupole_coupling_size_MHz": 37.3, "highest_NQR_line_MHz": 18.9}, "Si1": {"Vzz_1e21_V_per_m2": -4.45, "asymmetry": 0.64}, "Si2": {"Vzz_1e21_V_per_m2": -4.8, "asymmetry": 0.63}, "O1": {"Vzz_1e21_V_per_m2": 8.79, "asymmetry": 0.16, "isotope": "17O", "quadrupole_coupling_size_MHz": 5.44, "highest_NQR_line_MHz": 1.62}, "O2": {"Vzz_1e21_V_per_m2": 4.21, "asymmetry": 0.01, "isotope": "17O", "quadrupole_coupling_size_MHz": 2.6, "highest_NQR_line_MHz": 0.781}, "O3": {"Vzz_1e21_V_per_m2": 3.65, "asymmetry": 0.02, "isotope": "17O", "quadrupole_coupling_size_MHz": 2.26, "highest_NQR_line_MHz": 0.678}, "O4": {"Vzz_1e21_V_per_m2": 3.93, "asymmetry": 0.1, "isotope": "17O", "quadrupole_coupling_size_MHz": 2.44, "highest_NQR_line_MHz": 0.729}, "O5": {"Vzz_1e21_V_per_m2": 4.0, "asymmetry": 0.3, "isotope": "17O", "quadrupole_coupling_size_MHz": 2.47, "highest_NQR_line_MHz": 0.729}, "O6": {"Vzz_1e21_V_per_m2": 8.86, "asymmetry": 0.09, "isotope": "17O", "quadrupole_coupling_size_MHz": 5.49, "highest_NQR_line_MHz": 1.64}}}, "ground_state": {"method": "r²SCAN", "program": "dft", "energy_above_hull_meV_per_atom": 0, "magnetic_order": "none"}, "notes_on_the_results": {"notes": ["Where the asymmetry is near 1, Vzz's sign and axis say little."]}, "run_times": {"this_property": ["r²SCAN single point with electric field gradients (34 atoms, 96 k-points): 11 s on 16 vCPUs (AMD EPYC)."]}}